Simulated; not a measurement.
{"formula": "Na2Sr(CO3)2", "space_group": "R-3", "property": "Bader charges", "method": {"name": "r²SCAN, with Bader's analysis of the density", "program": "our DFT code", "known_error": "In our tests on over 100 crystals, our DFT code's and VASP's mean charges of an element differed by 0.01 e in the median, and by about 0.3 e at most, in perchlorates, where our DFT code's match a calculation with all the electrons."}, "notes": ["A Bader charge is not an oxidation state: in a salt it's usually smaller, and in an alloy it also counts how the atoms share the space.", "Our own script averages the atoms' charges, and gives any maximum of the density on a bond between two like atoms of a non-metal or metalloid to those atoms.", "The remaining notes are on the crystal's structure and ground state.", "The gap in r²SCAN is typically 20 to 30% too narrow, by our tests."], "values": {"mean_charges_e": {"Na": 0.89, "Sr": 1.69, "C": 2.35, "O": -1.36}, "mean_basin_volumes_Å3": {"Na": 8.5, "Sr": 17.7, "C": 3.3, "O": 16.7}}, "structure": {"cell": {"a": 5.106, "c": 18.775}, "sites": [["Na", "6c", 0, 0, 0.1847], ["Sr", "3a", 0, 0, 0], ["C", "6c", 0, 0, 0.4232], ["O", "18f", 0.0327, 0.2673, 0.5768]], "relaxed_in": "r²SCAN", "starting_structure": "a calculated one, made by putting other elements into a structure from the Materials Project or the Crystallography Open Database and relaxing it with the learned potential PET-OMat"}, "ground_state": {"method": "r²SCAN", "program": "our DFT code", "energy_above_hull_meV_per_atom": 37, "magnetic_order": "none"}, "run_times": {"this_property": ["Our DFT code, r²SCAN single point with Bader charges (11 atoms, 320 k-points): 20 s on 4 vCPUs (Intel Xeon)."]}}